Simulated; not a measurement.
{"formula": "TlCl", "space_group": "Pm-3m", "property": "an insulator's quasiparticle gap, with spin–orbit coupling", "method": {"name": "G₀W₀ with spin–orbit coupling, starting from the crystal as relaxed in r²SCAN+rVV10", "program": "dft", "run_in": "G₀W₀ with spin–orbit coupling", "as_run": ["G₀W₀ from r²SCAN, by the DFT code, on the structure that r²SCAN+rVV10 relaxed in the DFT code, with the screening's full dependence on frequency and without phonons. Each band edge is then moved as spin–orbit coupling moves it in r²SCAN."], "by_quantity": ["band gap, least direct gap: G₀W₀ from r²SCAN, plus r²SCAN's shift by spin–orbit coupling"], "in_general": "One step of many-body perturbation theory corrects the band edges, usually r²SCAN's. With elements beyond Ni, each then moves as spin–orbit coupling moves it in r²SCAN. Excitons and phonons are left out. On 23 heavy-atom crystals it missed measured gaps by 0.2 eV on average and 0.9 at worst, mostly too wide. Beyond those, CsF's was 0.8 too narrow. Copper's filled d levels make gaps about 1 eV too narrow, probably partly because our basis is incomplete. The DFT code calculates the quasiparticle levels, and r²SCAN's with and without the coupling. Our own scripts extrapolate the first in plane waves and k-points, interpolate them onto the crystal's denser bands, and add the coupling's effect.", "caveats": ["No parameter was fitted to measurement, but r²SCAN is G₀W₀'s usual start here because it came nearest to measured gaps in tests, which may have included this crystal."]}, "notes": ["G₀W₀ from r²SCAN, by the DFT code, on the structure that r²SCAN+rVV10 relaxed in the DFT code, with the screening's full dependence on frequency and without phonons. Each band edge is then moved as spin–orbit coupling moves it in r²SCAN."], "structure": {"cell": {"a": 3.794}, "sites": [["Tl", "1a", 0, 0, 0], ["Cl", "1b", 0.5, 0.5, 0.5]], "relaxed_in": "r²SCAN+rVV10", "starting_structure": "a measured one from the Crystallography Open Database"}, "values": {"band_gap_by_G₀W₀_plus_r²SCAN's_shift_by_spin–orbit_coupling_in_eV": 3.16, "least_direct_gap_by_G₀W₀_plus_r²SCAN's_shift_by_spin–orbit_coupling_in_eV": 3.45, "excess_of_the_least_direct_gap_over_the_band_gap_by_G₀W₀_plus_r²SCAN's_shift_by_spin–orbit_coupling_in_eV": 0.29}, "notes_on_the_results": {"notes": ["Band gap in G₀W₀, with spin–orbit coupling: 3.16 eV, indirect, from X to R. The least direct gap is 3.45 eV, at X. Without the coupling the band gap is 3.64 eV, and direct. The steps and the error that follow are of that gap.", "In r²SCAN without rVV10, G₀W₀'s two edge states lie 2.42 eV apart. With bare exact exchange in place of r²SCAN's exchange and correlation they would lie 8.1 eV apart, so screening takes back 4.4 eV. The quasiparticles' weights Z are 0.78 at the top and 0.83 at the bottom.", "Convergence: 128 k-points, with the screening and the empty bands cut off at 100 eV, give an unconverged 3.28 eV. Extrapolating the mesh, from 64 and 128 points, changes that by +0.05 eV. Extrapolating the basis, by runs with harder PAW files and cutoffs of up to 600 eV on a coarser mesh, changes it by +0.32 eV. The numerical error is about ±0.07 eV, mostly from the basis."], "on_the_method": {"caveats": ["The numerical error is about ±0.07 eV, mostly from the basis."], "uncertainty_of_the_calculation": {"band gap": "0.07 eV"}}}, "run_times": {"this_calculation": ["G₀W₀@r²SCAN quasiparticle energies with their ground state, 6 runs (2 atoms): from 6 s (4×4×4 k-mesh, 134 bands, 100 eV screening cutoff) to 8.2 min (2×2×2 k-mesh, 1,006 bands, 400 eV screening cutoff) on 4 vCPUs (Intel Xeon), summing to 19 min.", "r²SCAN+rVV10 single point with band energies (2 atoms, 256 k-points, bands at 10 k-points): 12 s on 4 vCPUs (Intel Xeon).", "r²SCAN single point, 2 runs (2 atoms): 1 s (256 k-points) and 1 s (686 k-points) on 4 vCPUs (Intel Xeon).", "r²SCAN single point with band energies, 2 runs (2 atoms, 256 k-points): 1 s (bands at 74 k-points) and 1 s (bands at 16 k-points) on 4 vCPUs (Intel Xeon).", "r²SCAN+SOC single point with band energies (2 atoms, 256 k-points, with a search for the band edges over many further k-points): 8 s on 4 vCPUs (Intel Xeon).", "Together these used 78 vCPU-minutes."]}}